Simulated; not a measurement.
{"formula": "Y3Mg3CuGa2", "space_group": "P-62m", "property": "electric field gradients and quadrupole couplings", "method": {"name": "r²SCAN", "program": "dft", "known_error": "In our tests on 74 crystals, 83 quadrupole couplings of various elements lay typically 10% from the measured ones, and within 25% four times in five, though small ones can be far off."}, "notes": ["The gradients are for atoms at rest. Vzz is the tensor's principal value of largest size. A coupling is the size of eQVzz/h, for the isotope's tabulated quadrupole moment Q (Stone, IAEA, INDC(NDS)-0833, 2021)."], "caution": "Some of these results are doubtful; see the notes after them.", "values": {"sites": {"Y": {"Vzz_1e21_V_per_m2": -5.07, "asymmetry": 0.86}, "Mg": {"Vzz_1e21_V_per_m2": -0.06, "asymmetry": 0.86, "isotope": "25Mg", "quadrupole_coupling_size_MHz": 0.287, "highest_NQR_line_MHz": 0.078}, "Cu": {"Vzz_1e21_V_per_m2": 0.64, "asymmetry": 0.0, "Vzz_axis": "along c", "isotope": "63Cu", "quadrupole_coupling_size_MHz": 3.41, "highest_NQR_line_MHz": 1.71}, "Ga": {"Vzz_1e21_V_per_m2": -4.39, "asymmetry": 0.0, "isotope": "69Ga", "quadrupole_coupling_size_MHz": 18.2, "highest_NQR_line_MHz": 9.08}}}, "structure": {"cell": {"a": 7.3, "c": 4.304}, "sites": [["Y", "3f", 0.4147, 0, 0], ["Mg", "3g", 0.7593, 0, 0.5], ["Cu", "1a", 0, 0, 0], ["Ga", "2d", "1/3", "2/3", 0.5]], "relaxed_in": "r²SCAN", "starting_structure": "a calculated one from the Open Quantum Materials Database"}, "ground_state": {"method": "r²SCAN", "program": "dft", "energy_above_hull_meV_per_atom": 0, "magnetic_order": "none"}, "notes_on_the_results": {"notes": ["At Cu, a coarser mesh of k-points changes the gradient by 6%.", "By Löwdin's projections, Cu's d orbitals hold 9.79 electrons, and dxy + dx²−y² − (dxz + dyz)/2 − dz² is −0.02, with z along the axis of Vzz. These counts move charge from anions to cations, so they compare only between sites with like neighbours, and to about 0.03 electron. A positive imbalance makes Vzz more positive, but uneven p orbitals, which aren't counted, often outweigh it.", "At Y, Mg and Ga, a coarser mesh of k-points may change the gradient by up to a quarter, or by 0.04 × 10²¹ V/m² where it is small.", "Where the asymmetry is near 1, Vzz's sign and axis say little."]}, "run_times": {"this_property": ["r²SCAN single point with electric field gradients (9 atoms, 2,299 k-points): 23 s on 16 vCPUs (AMD EPYC).", "r²SCAN single point with electric field gradients (9 atoms, 1,215 k-points): 47 s on 4 vCPUs (AMD EPYC).", "r²SCAN single point (9 atoms, 588 k-points): 29 s on 4 vCPUs (AMD EPYC).", "Together these used 11 vCPU-minutes."]}}